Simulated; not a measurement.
{"formula": "KNO3", "space_group": "Pnma", "property": "spin–orbit splittings at the band edges", "method": {"name": "r²SCAN with spin–orbit coupling", "program": "dft", "known_error": "In our tests on 11 semiconductors with no atom heavier than tellurium, r²SCAN's split-off energies were typically 5% under the measured ones (in Carrier and Wei, arXiv:cond-mat/0403409), while its gaps are usually too narrow, and its spin splittings have had only one test against measurement (Sakano et al., arXiv:1205.3005)."}, "notes": ["The bands, and so the gap, were made self-consistent with spin–orbit coupling, with no atom moved.", "The crystal has an inversion, which with time reversal keeps every level twofold, so no band's spins are split.", "Coordinates of k are in the reciprocal axes of the conventional cell.", "The remaining notes are on the crystal's structure and ground state.", "The gap in r²SCAN is typically 20 to 30% too narrow, by our tests."], "caution": "The crystal's structure or ground state is in some doubt; see the notes after the results.", "structure": {"cell": {"a": 7.114, "b": 5.753, "c": 7.058}, "sites": [["K", "4c", 0.1419, 0.25, 0.0962], ["N", "4c", 0.135, 0.25, 0.6387], ["O", "4c", 0.2469, 0.25, 0.5021], ["O", "8d", 0.0798, 0.0615, 0.7085]], "relaxed_in": "r²SCAN", "starting_structure": "a calculated one from the Materials Project"}, "values": {"r²SCAN_gap_without_the_coupling_eV": 3.9, "r²SCAN_gap_with_the_coupling_eV": 3.9, "valence_top_at": "near k = (0, 0, 0.25)", "conduction_bottom_at": "near k = (0, 0, 0.25)", "valence_spin_splitting_meV": 0, "valence_spin_splitting_coefficient_α_eV_Å": 0, "conduction_spin_splitting_meV": 0, "conduction_spin_splitting_coefficient_α_eV_Å": 0}, "ground_state": {"method": "r²SCAN", "program": "dft", "energy_above_hull_meV_per_atom": 15, "magnetic_order": "none"}, "notes_on_the_results": {"notes": ["Without the coupling, neither edge is a threefold level that lies clear of the other bands, so no split-off energy is given.", "The remaining notes are on the crystal's structure and ground state.", "The crystal's relaxation moved far from the starting structure.", "The crystal lies 15 meV per atom above another structure of this formula, a measured one (COD 9012754) in space group Pnma too but with its atoms arranged differently."]}, "run_times": {"this_property": ["r²SCAN+SOC single point with band energies (20 atoms, 36 k-points, with a search for the band edges over many further k-points): 13 s on 16 vCPUs (AMD EPYC)."]}}